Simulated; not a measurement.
{"formula": "La0.9Y0.1NbO4", "space_group": "C2/c", "property": "random alloy", "of": {"alloy": "La1-xYxNbO4", "x": 0.1}, "method": {"name": "r²SCAN on a special quasirandom cell of 120 atoms, at 0 K and without the entropy of mixing; the gap is HSE06's without spin–orbit coupling, self-consistent on one k-point, plus what a dense mesh adds in the end members, and with degenerate band edges averaged", "program": "The DFT code, and icet 4.0 for the arrangement"}, "notes": ["A point with no name holds a band edge of an end member, and in the alloy may lie on a valley's slope.", "In our tests two codes' mixing energies differed by up to 1.3 meV per atom, which here would be 0.09 eV in the interaction parameter.", "The cell holds only 2 Y atoms, so it is a rough stand-in for a random alloy, above all for the bowing.", "The distances are means over each shared site's 8 nearest atoms.", "Coordinates of k are in the reciprocal axes of the conventional cell."], "values": {"band_gap_eV": 5.35, "band_gap_with_spin_orbit_eV": 5.35, "gap_type": "indirect", "valence_top_at": "Γ", "conduction_bottom_at": "zone-boundary point k = (0, 1, 0)", "least_direct_gap_eV": 5.42, "gaps_to_the_conduction_edge_at_other_points_eV": {"near k = (0.11, 0.01, 0.38)": 5.41, "near k = (0.01, 0, 0.31)": 5.48, "near k = (0.8, 0, −0.34)": 5.56}, "bowing_at_this_x_eV": 0.08, "end_members_gaps_in_this_structure_eV": {"LaNbO4": 5.37, "YNbO4": 5.24}, "mixing_energy_meV_per_atom": 3.5, "interaction_parameter_eV_per_shared_site": 0.235, "formation_energy_eV_per_atom": -3.425, "density_g_per_cm3": 5.82, "volume_Å3_per_atom": 13.82, "volume_above_vegards_law_percent": 0.0, "mean_nearest_neighbour_distances_Å": {"La–O": 2.5, "Y–O": 2.4}}, "structure": {"cell": {"a": 7.37, "b": 11.506, "c": 5.226, "beta": 131.56}, "sites": [[{"La": 0.9, "Y": 0.1}, "4e", 0, 0.1287, 0.25], ["Nb", "4e", 0, 0.6072, 0.25], ["O", "8f", 0.1509, 0.2943, 0.6605], ["O", "8f", 0.2394, 0.4664, 0.1809]], "relaxed_in": "r²SCAN", "starting_structure": "one between the relaxed LaNbO4 and YNbO4, both begun in the structure of LaNbO4, which is a measured one from the Crystallography Open Database"}, "ground_state": {"method": "r²SCAN", "program": "dft", "energy_above_hull_meV_per_atom": 4}, "notes_on_the_results": {"notes": ["The structure is the supercell's average, in LaNbO4's symmetry, and the atoms lie up to 0.13 Å from its sites. A learned potential took the relaxation's first steps, and DFT finished it.", "The formation energy is relative to double hcp La, hcp Y (ferromagnetic in r²SCAN, unlike the real metal; the moments lower that metal by about 40 meV per Y atom), bcc Nb and O₂ molecules."], "on_the_method": {"known_error": "In our tests on 35 oxides of early transition metals to which it gave over 4 eV, HSE06's gap was always wider than the measured one, mostly an edge of absorption, by 1.0 eV on average."}}, "run_times": {"this_property": ["r²SCAN single point, 6 runs (12 atoms): from 9 s (80 k-points) to 14 s (288 k-points) on 4 vCPUs, summing to 65 s.", "r²SCAN relaxation, 2 runs (12 atoms): 10 s (60 k-points, 8 steps) and 16 s (75 k-points, 6 steps) on 4 vCPUs.", "r²SCAN relaxation (120 atoms, 2×2×2 k-mesh, 7 steps): 2.2 min on 16 vCPUs (AMD EPYC).", "r²SCAN single point with band energies, 7 runs (12 atoms): from 6 s (10 k-points, bands at 6 k-points) to 17 s (60 k-points, bands at 119 k-points) on 4 vCPUs, summing to 62 s.", "r²SCAN single point with band energies, 2 runs: 7 s (12 atoms, 75 k-points, bands at 111 k-points) and 86 s (120 atoms, 1 k-point, bands at 10 k-points) on 16 vCPUs (AMD EPYC).", "The learned potential PET-MAD, first guess at the structure, which DFT may not use (12 atoms): 11 s on 4 vCPUs (Intel Xeon).", "The learned potential PET-MAD, relaxations of the shaken end members, with the choice of their supercell (120 atoms): 34 s on 4 vCPUs (Intel Xeon).", "HSE06 single point with band energies, 4 runs (12 atoms, bands at 6 k-points): from 16 s (32 k-points) to 25 s (10 k-points) on 16 vCPUs (AMD EPYC), summing to 75 s.", "icet and the learned potential PET-MAD, search for a special quasirandom structure, and its relaxation to start DFT from (120 atoms): 34 s on 4 vCPUs (Intel Xeon).", "r²SCAN+SOC single point with band energies, 2 runs (12 atoms, 10 k-points, bands at 6 k-points): 11 to 13 s each on 4 vCPUs (AMD EPYC).", "HSE06 single point with unfolded bands (120 atoms, 1 k-point, bands at 6 k-points): 71 min on 16 vCPUs (AMD EPYC).", "Together these used 21 vCPU-hours.", "Its runs, timed or not, include those on its pure end members."]}}